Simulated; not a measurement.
{"formula": "HfMnCo2", "space_group": "Fm-3m", "property": "optical response and colour of a metal", "method": {"name": "r²SCAN", "program": "dft", "known_error": "In our tests on 21 metals, its reflectance near 633 nm missed the measured one by 4 percentage points in the median, but by 19 to 28 in copper, TiN and AuAl₂, and in an earlier test by 38 in VN."}, "notes": ["The spectrum is that of independent particles, without local fields or spin–orbit coupling. The free electrons' damping isn't calculated, but taken as 0.1 eV. The transitions between bands are smeared by 0.1 eV, and their lifetimes, which would smooth peaks and dips, are left out.", "A reflectance is a flat surface's at normal incidence, and the colour is that of its mirror reflection in daylight. They and ε are means over polarisations. The film is free-standing and has that mean ε, and the sunlight is AM1.5G. The sphere is far smaller than the wavelength, and a value for a range is a mean over photon energy.", "These are the figures of the magnetic order that is given, and can change much with that order. The plasma energy and colour can be far off if the moments are false.", "The lowest plasmon is taken as the first energy at which ε₁ rises through zero with an ε₂ under 2, or under 5 if that zero is sharp. The strongest peak of energy loss can lie far higher. Over 8 eV ε₁ often grazes zero, so the plasmon can be many eV wide, and another zero could have counted. Its energy hasn't been tested against measurement.", "The remaining notes are on the crystal's structure and ground state.", "r²SCAN can give a metal moments that are too large, or that the real one lacks, and can choose the wrong order."], "values": {"unscreened_plasma_energy_of_free_electrons_eV": 4.4, "lowest_plasmon_eV": 9.7, "interband_onset_eV": null, "reflectance_percent": {"450 nm": 52, "550 nm": 49, "633 nm": 50, "650 nm": 50}, "permittivity_at_633_nm": {"ε1": 13, "ε2": 22}, "interband_ε2": {"0.5 eV": 29, "0.75 eV": 13, "1 eV": 7.3, "1.25 eV": 8.3, "1.5 eV": 13, "2 eV": 21, "3 eV": 21, "5 eV": 18}, "colour_CIELAB": {"L*": 76, "a*": 2, "b*": -3, "C*": 4}, "sunlight_absorbed_by_an_opaque_piece_percent": 49, "daylight_through_a_10_nm_film_percent": 21, "absorption_of_a_small_sphere_in_water_um2_per_um3": {"400 to 700 nm": 9.4, "700 to 1350 nm": 6.3}, "mean_interband_ε2_from_800_to_2500_nm": 12}, "structure": {"cell": {"a": 6.04}, "sites": [["Hf", "4a", 0, 0, 0], ["Mn", "4b", 0.5, 0.5, 0.5], ["Co", "8c", 0.25, 0.25, 0.25]], "relaxed_in": "r²SCAN", "starting_structure": "a calculated one from the Alexandria database"}, "ground_state": {"method": "r²SCAN", "program": "dft", "energy_above_hull_meV_per_atom": 0, "magnetic_order": "ferromagnetic"}, "notes_on_the_results": {"notes": ["The mean ε₁ first rises through zero at 1.07 eV, but with an ε₂ of 8.6 that is too damped to count as a plasmon. The lowest zero that is sharp, or has little loss, is the plasmon at 9.70 eV.", "Up to 8 eV, the mean ε₂ of the transitions between bands has local peaks of 23 at 2.8 eV and 19 at 4.9 eV. It is already over 1 at 0.3 eV, the lowest energy that is looked at, so no onset is given. A clear window, in which it stays under 1 just above the plasmon, is looked for only where the plasmon lies under 5 eV.", "Between 0.5 and 5 eV, a small sphere of it in water absorbs with its most prominent peak at 3.96 eV, where its cross-section for each volume is 40 μm² per μm³ and ε is −1.3 + 10i. The sphere's plasmon needs ε₁ near −3.5 and a small ε₂."]}, "run_times": {"this_property": ["r²SCAN single point with independent-particle optics (4 atoms, 16×16×16 k-mesh, 38 empty bands, spin-polarised): 6.6 min on 4 vCPUs (AMD EPYC)."]}}